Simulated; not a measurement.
{"formula": "Ba4Mn3PuO12", "space_group": "C2/m", "property": "relaxed structure and formation energy", "method": {"name": "r²SCAN+U (U = 1.7 eV on Mn and 1 eV on Pu)", "program": "dft", "known_error": "On 18 oxides and halides of Np and Pu in our tests, each left out of the fit of its elements' energies, it missed measured formation enthalpies by 0.04 eV per atom on average, but, partly against estimated enthalpies, it put some halides 0.05 to 0.27 too low."}, "notes": ["A learned potential took the relaxation's first steps, and DFT finished it. No distortion of lower symmetry was looked for, except any that an order of spins or orbitals brings, so the crystal may be unstable against one.", "The values with spin–orbit coupling rest on a further run, with no atom moved and the spins started along c. All the others leave it out.", "The hull is built from a list of measured and predicted phases of these elements, in the same method. Most of those were relaxed by a learned potential and then loosely by DFT, which in a few left the potential's cell as it was.", "The energies of the metals with a U, and of O₂, F₂ and Cl₂, each have a shift that is fitted to measured formation enthalpies.", "The density takes Pu's mass number as 244.", "A label such as Ba1 counts that element's sites, in the structure's order.", "The formation energy is relative to bcc Ba, Mn's fitted energy, Pu's fitted energy and O₂'s fitted energy.", "The moments on plutonium are the spins alone, without the orbital moment, which opposes the spin and is usually as large or larger. The real moments on plutonium, and their order, may be quite different, or they may vanish.", "Plutonium has no stable isotope, so this crystal is radioactive.", "Its gap is called direct or indirect in the zone of the magnetic cell, which is twice as large as the crystal's primitive cell and folds its bands.", "The formation energy isn't corrected for spin–orbit coupling.", "In our tests on oxides, the gap in r²SCAN with a U missed measured ones by 0.5 eV on average, and was about as often too wide as too narrow.", "With spin–orbit coupling a gap in r²SCAN+U is usually too narrow, so it needn't be nearer the real one than the gap without.", "r²SCAN+U can choose the wrong magnetic order, or give one to a crystal that really has none."], "caution": "Some of these results are doubtful; see the notes after them.", "structure": {"cell": {"a": 10.055, "b": 5.821, "c": 10.101, "beta": 108.96}, "sites": [["Ba", "4i", 0.2152, 0, 0.6542], ["Ba", "4i", 0.3693, 0, 0.1058], ["Mn", "2a", 0, 0, 0], ["Mn", "4i", 0.0899, 0, 0.2617], ["Pu", "2d", 0, 0.5, 0.5], ["O", "4i", 0.1025, 0, 0.8712], ["O", "4i", 0.2838, 0, 0.359], ["O", "8j", 0.0512, 0.2331, 0.3705], ["O", "8j", 0.1154, 0.2194, 0.125]], "relaxed_in": "r²SCAN+U (U = 1.7 eV on Mn and 1 eV on Pu)", "before_relaxation": {"source": "a guess, made by putting other elements into another crystal's structure, and relaxing or resizing it with learned potentials", "space_group": "R-3m", "cell": {"a": 5.79, "c": 28.606}, "sites": [["Ba", "6c", 0, 0, 0.2182], ["Ba", "6c", 0, 0, 0.369], ["Mn", "3a", 0, 0, 0], ["Mn", "6c", 0, 0, 0.0875], ["Pu", "3b", 0, 0, 0.5], ["O", "18h", 0.1468, 0.8532, 0.9579], ["O", "18h", 0.157, 0.843, 0.1223]]}}, "values": {"formation_energy_eV_per_atom": -2.77, "energy_above_hull_meV_per_atom": 0, "band_gap_eV": 1.6, "gap_is_direct": false, "least_direct_gap_eV": 1.61, "density_g_per_cm3": 6.83, "volume_Å3_per_atom": 13.98, "magnetic_order": "antiferromagnetic", "kind_of_order_is_decided_in_this_method": true, "net_moment_μB_per_formula_unit": 0.0, "band_gap_with_spin_orbit_eV": 1.46, "dimensions_of_bonding": 3, "is_polar": false, "nearest_neighbours_Å": {"Mn–O": 1.87, "Pu–O": 2.18, "Ba–O": 2.78}, "neighbours": {"Ba1 and Ba2": "12 O at 2.78 to 3.27 Å", "Mn1 and Mn2": "6 O at 1.87 to 1.96 Å [MnO₆ octahedron, angles 81 to 96°]", "Pu": "6 O (2 at 2.18 and 4 at 2.20 Å) [PuO₆ octahedron]", "O1 and O4": "2 Mn at 1.90 to 1.96 Å (81° apart) and 4 Ba at 2.78 to 2.95 Å", "O2 and O3": "1 Mn at 1.87 to 1.88 Å, 1 Pu at 2.18 to 2.20 Å and 4 Ba at 2.89 to 3.27 Å"}, "shortest_distances_of_other_pairs_Å": {"Mn–Mn": 2.5, "Ba–Mn": 3.44, "Ba–Pu": 3.66, "Ba–Ba": 3.89}, "lowest_mixture_of_other_formulas": [{"formula": "Ba4Mn3O10", "space_group": "Cmce", "share_of_atoms": 0.85, "formation_energy_eV_per_atom": -2.608, "structure_is_from": "the Materials Project"}, {"formula": "PuO2", "space_group": "Fm-3m", "share_of_atoms": 0.15, "formation_energy_eV_per_atom": -3.613, "structure_is_from": "the Materials Project"}], "energy_above_that_mixture_meV_per_atom": -11}, "notes_on_the_results": {"notes": ["The crystal's relaxation began in space group R-3m with 20 atoms in the primitive cell, and didn't keep that symmetry.", "Through its 12 O, Ba1 shares faces with 7 Ba, 4 Mn and 3 Pu, and corners with 9 Ba and 3 Mn. Through its 12 O, Ba2 shares faces with 7 Ba, 6 Mn and 1 Pu, and corners with 9 Ba and 3 Mn. Through its 6 O, Mn1 shares faces with 6 Ba and 2 Mn, and corners with 6 Ba. Through its 6 O, Mn2 shares faces with 7 Ba and 1 Mn, and corners with 3 Ba and 3 Pu. Through its 6 O, Pu shares faces with 8 Ba, and corners with 6 Mn.", "Another structure of this formula, one built by analogy with a form of Ba₄CeMn₃O₁₂, in space group R-3m, is level with the crystal, and has nearly the same volume.", "Occupations of the d and f shells' natural orbitals, out of 1 for each spin, with U = 1.7 eV on Mn and 1 eV on Pu: Mn1, majority 0.99 × 2, 0.98, 0.49 × 2 and minority 0.34 × 2, 0.14 × 3; Mn2, majority 0.99 × 3, 0.50, 0.48 and minority 0.33, 0.32, 0.14 × 2, 0.13; Pu, majority 0.99 × 2, 0.98, 0.97, 0.16 × 2, 0.12 and minority 0.13, 0.12, 0.11, 0.06 × 3, 0.00. These 5f orbitals are found without spin–orbit coupling, which would mix them, so the real states are combinations of them.", "The electrons with a U may settle in several states, and this is the lowest that a search found in this cell. The orbitals with a U have less symmetry than the starting structure, and the atoms were free to follow. An order of f orbitals can distort a crystal far more here than it really does.", "Its band edges weren't searched for again with spin–orbit coupling, so its gap with that may be too wide."]}, "run_times": {"relaxation_and_ground_state": ["The learned potential PET-OMat, first guess at the structure, which DFT may not use (20 atoms): 9 s on 4 vCPUs (Intel Xeon).", "r²SCAN+U single point, 13 runs (spin-polarised): from 19 s (20 atoms, 25 k-points, light settings) to 4.0 min (20 atoms, 32 k-points) on 4 vCPUs (Intel Xeon), summing to 15 min.", "r²SCAN+U single point, 10 runs (spin-polarised): from 23 s (40 atoms, 12 k-points, light settings) to 6.0 min (40 atoms, 16 k-points, light settings) on 16 vCPUs, summing to 20 min.", "r²SCAN+U single point (40 atoms, 80 k-points, spin-polarised): 14 min on 32 vCPUs (Intel Xeon).", "r²SCAN+U search for the lowest filling of the orbitals, 3 runs (spin-polarised, light settings): from 55 s (20 atoms, 16 k-points) to 7.8 min (40 atoms, 9 k-points) on 4 vCPUs (Intel Xeon), summing to 14 min.", "r²SCAN+U relaxation, 4 runs (spin-polarised): from 61 s (20 atoms, 64 k-points, 7 steps) to 54 min (40 atoms, 16 k-points, 15 steps) on 16 vCPUs (Intel Xeon), summing to 1.7 h.", "r²SCAN+U relaxation, with its SCF unconverged, 2 runs (spin-polarised): 4.4 min (20 atoms, 32 k-points, 7 steps) and 6.7 min (40 atoms, 16 k-points) on 16 vCPUs (Intel Xeon).", "r²SCAN+U single point, with its SCF unconverged (40 atoms, 80 k-points, spin-polarised): 13 min on 16 vCPUs (Intel Xeon).", "r²SCAN+U single point with band energies, 3 runs (40 atoms, spin-polarised): from 78 s (12 k-points, bands at 11 k-points) to 4.5 min (80 k-points, bands at 56 k-points) on 16 vCPUs (Intel Xeon), summing to 9.6 min.", "r²SCAN+U+SOC single point with band energies (40 atoms, 12 k-points, bands at 11 k-points): 12 min on 16 vCPUs (Intel Xeon).", "Together these used 55 vCPU-hours."]}}